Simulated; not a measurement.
{"formula": "CsLiPaTe4", "space_group": "P2_1/m", "property": "Bader charges", "method": {"name": "r²SCAN+rVV10, with Bader's analysis of the density", "program": "our DFT code", "known_error": "In our tests on over 100 crystals, our DFT code's and VASP's mean charges of an element differed by 0.01 e in the median, and by about 0.3 e at most, in perchlorates, where our DFT code's match a calculation with all the electrons."}, "notes": ["Sites are numbered by element in the order of the structure's list, and are given only where an element's atoms differ by 0.05 e or more.", "A Bader charge is not an oxidation state: in a salt it's usually smaller, and in an alloy it also counts how the atoms share the space.", "Our own script averages the atoms' charges, and gives any maximum of the density on a bond between two like atoms of a non-metal or metalloid to those atoms.", "Electrons between the atoms, as in an electride, count as an atom's unless the density has a maximum there.", "The values leave out spin–orbit coupling.", "The remaining notes are on the crystal's structure and ground state.", "Few compounds of Pa have been made, so a missing competing phase is likelier than usual.", "DFT can miss strong correlation in the 5f bands of protactinium, so the real states at the Fermi level may be quite different."], "structure": {"cell": {"a": 7.683, "b": 6.258, "c": 10.449, "beta": 109.13}, "sites": [["Cs", "2e", 0.2121, 0.25, 0.0486], ["Li", "2e", 0.7359, 0.25, 0.6815], ["Pa", "2e", 0.2716, 0.25, 0.5606], ["Te", "2e", 0.5306, 0.25, 0.8387], ["Te", "2e", 0.5615, 0.25, 0.4153], ["Te", "4f", 0.0209, 0.5084, 0.6895]], "relaxed_in": "r²SCAN+rVV10", "starting_structure": "a calculated one from the Alexandria database"}, "values": {"mean_charges_e": {"Cs": 0.76, "Li": 0.86, "Pa": 1.87, "Te": -0.87}, "charges_of_unlike_sites_e": {"Te1": -1.05, "Te2": -0.99, "Te3": -0.73}, "mean_basin_volumes_Å3": {"Cs": 38.8, "Li": 3.7, "Pa": 22.2, "Te": 43.1}}, "ground_state": {"method": "r²SCAN+rVV10", "program": "our DFT code", "energy_above_hull_meV_per_atom": 56, "magnetic_order": "none"}, "notes_on_the_results": {"notes": ["The remaining notes are on the crystal's structure and ground state.", "Spin–orbit coupling takes the ground state's density of states at the Fermi level from 0.16 to 0.26 per eV per atom."]}, "run_times": {"this_property": ["Our DFT code, r²SCAN+rVV10 single point with Bader charges (14 atoms, 192 k-points): 40 s on 16 vCPUs (Intel Xeon)."]}}